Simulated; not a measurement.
{"material": "amorphous SiO₂/largely crystalline HfO₂ with an oxide layer of 50% Gd and 50% Ge", "family": "dipole layers between amorphous silica and largely crystalline hafnia", "design": {"dopant": "Ge", "codopant": "Gd", "share": 50}, "added_cations_1e14_per_cm2": {"Gd": 3.63, "Ge": 3.63}, "method": "Learned potentials made this structure. NEP89 quenched the two films, and PET-MAD relaxed them, and then, with every mass set to 25 u, melted the middle of the stack at 5000 K, held it at 3200 K for 4.5 ps, cooled it to 1400 K in 9 ps and then to 100 K, and relaxed it. r²SCAN in VASP at 420 eV (PAW, Γ point, dipole correction) then relaxed it for up to 12 steps, towards 0.12 eV/Å. Atoms tagged 0 stayed where the potentials put them, and those tagged 2 moved as one body. A threshold shift is the vacuum step of a blank, which is the same stack with a layer of HfO₂, less this stack's. The learned potential is poor for open 4f shells, so it melted Y in place of Gd, and only the DFT relaxation tells the two apart. There Gd is trivalent, with its 4f electrons held in the core, so their levels are left out of the gap. Our DFT code has no PAW file of Eu, Gd or Yb with 4f in the core, so VASP calculated these cells. The undoped ones are our DFT code's.", "check_against_measurements": "This method missed its check: for six elements, differences between mean shifts were 0.32 V off, where 0.25 was allowed and predicting no change gives 0.44. That supports a large change's direction, and not its size. The other quantities are unchecked. Measured with Gd alone, in other stacks: about −0.35 V from a cap of unknown dose, though +0.11 V without the gate's silicon overlayer (Caraveo-Frescas et al., Applied Physics Letters, 2012). No measured shift was compared for Ge.", "limits": "There is no silicon channel, gate metal or fixed charge, and the layer was put at the interface by hand. The potentials have no explicit long-range electrostatics. PET-MAD's energies favour large dipoles more than r²SCAN's do, so it probably exaggerates differences between layers. The slab's free faces can set its gap. The melt's height is fixed by an assumed volume for each oxide, which the added thickness mostly repeats.", "note": "This is one small glass. Its step scatters from glass to glass by 0.6 to 1.2 V, depending on the layer, so only the mean of many is a prediction. A state's shares are of its weight inside VASP's PAW spheres, and another division would give other shares.", "zero_of_the_shifts": "The blank only adds HfO₂ to HfO₂, which should shift nothing, yet its vacuum step lies 0.26 ± 0.05 V from that of the stack with no layer, for an unknown cause. So the zero of these shifts is unsure by about that much, and those from the blank were mostly more negative than the measured ones.", "threshold_shift_of_all_cells_V": {"mean": -0.28, "standard_error": 0.069, "cells": 125, "mean_from_the_stack_with_no_layer": -0.024}, "r2SCAN": {"vacuum_step_hafnia_less_silica_eV": -1.463, "slab_gap_eV": 4.091, "highest_filled_state_shares": {"O": 0.93, "Si": 0.0, "Hf": 0.0, "Gd": 0.05, "Ge": 0.02}, "lowest_empty_state_shares": {"O": 0.42, "Si": 0.02, "Hf": 0.14, "Gd": 0.16, "Ge": 0.26}, "threshold_shift_V": 0.045, "largest_force_left_eV_per_angstrom": 0.104, "dopants": {"Gd": {"effective_coordination_number": 5.18, "oxygen_bond_angstrom": 2.314, "share_of_its_oxygens_on_Si": 0.35, "share_of_its_oxygens_on_Hf": 0.4}, "Ge": {"effective_coordination_number": 3.91, "oxygen_bond_angstrom": 1.769, "share_of_its_oxygens_on_Si": 0.27, "share_of_its_oxygens_on_Hf": 0.4}}, "Si_O_Si_bridges": 44, "oxygens_on_one_Si": 8, "O_O_bonds": 0}, "structure_from_the_learned_potentials": {"cell_angstrom": [10.5, 10.5, 29.0], "elements": "O O O O O O Si O O O O O Si Si O O Si O O Si O O Si Si O O O Si O Si Si O O O O O Si O O O Si O O Si Si Si O Si Si Si Si Si O O Si Si O O O O O Si O O Si O O O O O O O Hf O Hf Hf O Hf Hf Hf O Hf O O O O O O O Hf Hf O Hf Hf O O O O Hf O O O Hf O O O O Hf O O O O O Hf O O O Hf Hf Hf O Hf O O O Hf Hf O O O O O O O O O O Hf Hf O O O Hf O O Gd O Gd O O O O O Ge Gd Ge O O O Ge O Gd O Ge O O", "tags": "1101110100001111010000111111010101100110101000101111100111111001100000012111212122221221212121112122112121121112211121111222212211221222212111221111111111111111111111", "positions_angstrom": [[7.736, 5.776, 11.43], [2.667, 3.278, 11.799], [5.738, 10.232, 6.21], [6.651, 9.116, 11.714], [3.301, 5.511, 13.049], [4.245, 1.4, 10.861], [6.43, 6.566, 7.438], [3.022, 5.359, 10.295], [1.25, 0.537, 7.323], [0.655, 1.933, 5.203], [3.642, 8.702, 6.648], [6.142, 5.999, 8.96], [6.033, 3.487, 14.036], [6.337, 5.636, 10.552], [10.043, 1.354, 9.016], [7.144, 0.16, 13.734], [0.728, 7.141, 7.839], [2.239, 1.844, 9.348], [9.621, 7.134, 5.293], [8.644, 1.46, 8.178], [10.139, 5.967, 7.597], [3.02, 0.403, 5.53], [5.503, 8.134, 12.34], [8.354, 4.517, 12.271], [9.134, 10.042, 12.108], [8.74, 3.396, 11.174], [10.101, 7.586, 12.351], [2.549, 4.889, 11.797], [0.461, 9.756, 5.098], [7.529, 10.438, 12.196], [0.999, 1.764, 8.36], [5.437, 6.764, 11.401], [2.16, 6.698, 7.187], [1.2, 7.249, 9.364], [6.217, 3.946, 10.624], [4.944, 6.432, 6.724], [1.363, 0.512, 5.707], [7.632, 2.447, 8.978], [6.805, 2.009, 18.042], [7.773, 0.113, 7.952], [3.406, 0.734, 9.597], [8.379, 9.39, 5.781], [9.449, 5.117, 13.303], [7.14, 9.61, 6.838], [4.124, 10.233, 6.588], [3.674, 7.267, 7.359], [4.992, 2.833, 13.02], [10.28, 2.947, 6.188], [2.704, 6.905, 9.936], [10.226, 9.128, 12.914], [2.66, 9.142, 11.76], [7.379, 2.72, 10.543], [0.969, 5.305, 11.838], [0.056, 8.493, 7.244], [9.87, 8.713, 5.791], [3.745, 2.174, 12.234], [1.313, 9.556, 12.601], [2.532, 7.596, 11.369], [5.833, 7.774, 13.94], [9.906, 9.087, 14.522], [7.435, 3.683, 13.306], [9.252, 5.818, 6.24], [8.962, 2.128, 6.726], [7.176, 1.271, 11.287], [0.151, 6.183, 12.9], [9.746, 4.379, 5.597], [3.961, 7.389, 8.954], [6.796, 8.162, 7.502], [7.65, 5.815, 6.646], [4.055, 0.388, 8.081], [0.745, 3.134, 7.503], [2.758, 9.93, 10.322], [5.182, 6.699, 22.372], [8.66, 4.275, 20.045], [5.206, 0.471, 18.434], [8.629, 5.728, 18.607], [5.181, 2.815, 23.846], [6.956, 8.446, 19.775], [3.431, 4.111, 23.476], [1.68, 0.582, 18.524], [1.682, 2.816, 23.848], [6.932, 9.362, 23.473], [10.432, 0.332, 22.087], [6.931, 2.862, 21.891], [7.027, 9.898, 18.217], [5.184, 8.068, 23.843], [5.181, 0.008, 23.898], [1.667, 1.706, 20.218], [3.429, 2.861, 21.891], [1.754, 5.673, 18.552], [3.431, 9.362, 23.473], [8.772, 9.504, 19.957], [6.929, 4.112, 23.475], [10.423, 3.156, 19.767], [5.125, 9.539, 19.847], [1.589, 6.994, 20.208], [3.431, 0.334, 22.084], [0.006, 1.803, 18.241], [8.679, 6.698, 22.373], [10.435, 8.112, 21.887], [1.68, 9.556, 19.926], [8.642, 1.725, 20.11], [10.432, 9.359, 23.474], [1.702, 4.197, 20.002], [3.432, 5.584, 22.086], [7.801, 7.197, 15.632], [5.298, 1.714, 20.156], [1.681, 6.698, 22.371], [2.315, 0.612, 16.046], [3.491, 4.56, 18.218], [8.624, 3.751, 16.29], [8.682, 8.067, 23.844], [8.681, 0.008, 23.902], [6.883, 3.211, 19.781], [5.06, 6.44, 16.441], [3.367, 7.046, 18.374], [10.432, 2.859, 21.893], [8.834, 0.453, 18.476], [10.453, 8.368, 19.73], [3.483, 3.153, 19.76], [0.01, 9.764, 18.009], [5.182, 1.448, 22.373], [3.432, 8.111, 21.889], [1.681, 5.257, 23.898], [5.181, 5.258, 23.9], [5.18, 5.838, 18.512], [1.681, 1.448, 22.375], [8.683, 2.817, 23.848], [8.735, 6.964, 20.235], [5.178, 4.298, 20.05], [8.678, 5.257, 23.902], [6.93, 5.584, 22.086], [10.268, 7.14, 18.107], [6.935, 8.112, 21.888], [1.681, 8.066, 23.842], [6.934, 0.336, 22.085], [1.682, 0.007, 23.901], [3.393, 8.381, 19.796], [10.43, 4.112, 23.477], [3.325, 9.725, 18.02], [5.181, 7.033, 20.224], [10.397, 4.579, 18.233], [8.683, 1.449, 22.376], [10.429, 5.584, 22.088], [3.475, 1.711, 18.328], [7.338, 9.534, 15.434], [6.182, 2.555, 15.36], [0.137, 4.167, 15.571], [5.157, 10.166, 16.276], [2.538, 3.546, 15.289], [6.989, 7.102, 18.353], [2.987, 1.255, 13.378], [4.14, 9.072, 12.475], [2.08, 1.914, 14.766], [3.215, 5.665, 15.135], [7.568, 2.412, 16.413], [5.606, 5.006, 14.478], [0.388, 2.22, 14.697], [0.827, 6.31, 14.364], [6.286, 6.518, 15.178], [2.665, 8.319, 15.591], [0.522, 7.863, 16.002], [6.893, 4.643, 18.251], [3.464, 9.718, 16.191], [8.356, 0.817, 16.414], [1.502, 5.822, 16.578]]}, "structure_after_r2SCAN": {"cell_angstrom": [10.5, 10.5, 29.0], "elements": "O O O O O O Si O O O O O Si Si O O Si O O Si O O Si Si O O O Si O Si Si O O O O O Si O O O Si O O Si Si Si O Si Si Si Si Si O O Si Si O O O O O Si O O Si O O O O O O O Hf O Hf Hf O Hf Hf Hf O Hf O O O O O O O Hf Hf O Hf Hf O O O O Hf O O O Hf O O O O Hf O O O O O Hf O O O Hf Hf Hf O Hf O O O Hf Hf O O O O O O O O O O Hf Hf O O O Hf O O Gd O Gd O O O O O Ge Gd Ge O O O Ge O Gd O Ge O O", "tags": "1101110100001111010000111111010101100110101000101111100111111001100000012111212122221221212121112122112121121112211121111222212211221222212111221111111111111111111111", "positions_angstrom": [[7.839, 5.838, 11.358], [2.732, 3.255, 11.742], [5.738, 10.232, 6.21], [6.77, 9.228, 11.563], [3.45, 5.486, 12.91], [4.356, 1.443, 10.761], [6.43, 6.566, 7.438], [3.087, 5.349, 10.206], [1.25, 0.537, 7.323], [0.655, 1.933, 5.203], [3.642, 8.702, 6.648], [6.142, 5.999, 8.96], [6.224, 3.558, 13.832], [6.41, 5.689, 10.536], [10.039, 1.354, 9.018], [7.329, 0.244, 13.595], [0.728, 7.141, 7.839], [2.239, 1.827, 9.35], [9.621, 7.134, 5.293], [8.644, 1.46, 8.178], [10.139, 5.967, 7.597], [3.02, 0.403, 5.53], [5.678, 8.23, 12.253], [8.518, 4.563, 12.13], [9.273, 10.129, 11.908], [8.878, 3.502, 10.965], [10.195, 7.669, 12.158], [2.638, 4.862, 11.702], [0.461, 9.756, 5.098], [7.673, 10.529, 12.05], [0.999, 1.764, 8.36], [5.553, 6.845, 11.366], [2.16, 6.698, 7.187], [1.208, 7.247, 9.369], [6.3, 4.009, 10.615], [4.944, 6.432, 6.724], [1.363, 0.512, 5.707], [7.626, 2.504, 8.887], [7.045, 2.164, 17.794], [7.773, 0.113, 7.952], [3.447, 0.756, 9.57], [8.379, 9.39, 5.781], [9.582, 5.208, 13.165], [7.14, 9.61, 6.838], [4.124, 10.233, 6.588], [3.674, 7.267, 7.359], [5.126, 2.922, 12.871], [10.28, 2.947, 6.188], [2.72, 6.9, 9.919], [10.323, 9.204, 12.742], [2.787, 9.15, 11.735], [7.467, 2.81, 10.451], [1.072, 5.329, 11.72], [0.056, 8.493, 7.244], [9.87, 8.713, 5.791], [3.884, 2.205, 12.137], [1.434, 9.589, 12.556], [2.617, 7.604, 11.355], [6.164, 7.891, 13.818], [9.94, 9.179, 14.335], [7.656, 3.623, 13.13], [9.252, 5.818, 6.24], [8.962, 2.128, 6.726], [7.304, 1.366, 11.186], [0.269, 6.283, 12.73], [9.746, 4.379, 5.597], [3.961, 7.389, 8.954], [6.796, 8.162, 7.502], [7.65, 5.815, 6.646], [4.055, 0.388, 8.081], [0.745, 3.134, 7.503], [2.857, 9.943, 10.313], [5.432, 6.91, 22.057], [8.913, 4.457, 19.74], [5.462, 0.646, 18.154], [8.862, 5.908, 18.316], [5.431, 3.026, 23.53], [7.206, 8.638, 19.48], [3.681, 4.322, 23.16], [1.93, 0.738, 18.232], [1.932, 3.027, 23.533], [7.183, 9.573, 23.158], [10.682, 0.543, 21.772], [7.181, 3.072, 21.576], [7.29, 10.061, 17.922], [5.434, 8.278, 23.528], [5.431, 0.218, 23.582], [1.928, 1.893, 19.916], [3.68, 3.071, 21.576], [2.005, 5.843, 18.302], [3.682, 9.572, 23.158], [9.025, 9.69, 19.661], [7.179, 4.322, 23.16], [10.669, 3.336, 19.465], [5.38, 9.716, 19.551], [1.838, 7.183, 19.915], [3.682, 0.544, 21.769], [0.265, 1.967, 17.964], [8.93, 6.908, 22.058], [10.685, 8.323, 21.572], [1.923, 9.728, 19.633], [8.899, 1.918, 19.814], [10.682, 9.57, 23.159], [1.944, 4.367, 19.71], [3.683, 5.795, 21.771], [8.146, 7.148, 15.491], [5.54, 1.905, 19.872], [1.931, 6.908, 22.056], [2.453, 0.713, 15.89], [3.729, 4.723, 17.933], [8.789, 3.915, 16.064], [8.932, 8.277, 23.529], [8.931, 0.219, 23.587], [7.131, 3.395, 19.495], [5.359, 6.499, 16.218], [3.622, 7.2, 18.1], [10.682, 3.07, 21.578], [9.102, 0.632, 18.201], [10.696, 8.55, 19.444], [3.724, 3.311, 19.455], [0.251, 9.924, 17.726], [5.433, 1.659, 22.058], [3.683, 8.322, 21.574], [1.931, 5.468, 23.584], [5.431, 5.468, 23.585], [5.425, 5.992, 18.275], [1.932, 1.658, 22.06], [8.933, 3.028, 23.533], [8.983, 7.153, 19.938], [5.41, 4.468, 19.766], [8.928, 5.468, 23.586], [7.18, 5.794, 21.771], [10.504, 7.303, 17.847], [7.185, 8.323, 21.573], [1.931, 8.277, 23.527], [7.184, 0.546, 21.77], [1.932, 0.218, 23.586], [3.648, 8.563, 19.496], [10.681, 4.322, 23.162], [3.569, 9.866, 17.767], [5.426, 7.227, 19.942], [10.641, 4.746, 17.941], [8.934, 1.66, 22.061], [10.679, 5.795, 21.772], [3.733, 1.856, 18.049], [7.625, 9.587, 15.284], [6.325, 2.688, 15.197], [0.323, 4.34, 15.371], [5.382, 10.362, 16.049], [2.711, 3.626, 15.172], [7.218, 7.278, 18.091], [3.193, 1.268, 13.301], [4.275, 9.088, 12.436], [2.226, 2.021, 14.607], [3.486, 5.75, 15.001], [7.78, 2.541, 16.153], [5.895, 5.126, 14.174], [0.544, 2.35, 14.476], [0.981, 6.472, 14.158], [6.613, 6.558, 14.98], [2.941, 8.47, 15.32], [0.773, 8.056, 15.78], [7.129, 4.821, 18.001], [3.702, 9.879, 15.94], [8.627, 0.981, 16.162], [1.744, 6.006, 16.348]]}, "run_times": ["melt and quench of 2 cells with the learned potential PET-MAD, 64 runs (166 atoms): 2,104 to 4,694 s each on 4 vCPUs (AMD EPYC, Intel Xeon).", "r²SCAN relaxation in VASP, 128 runs (166 atoms): 551 to 18,823 s each on 16 vCPUs (AMD EPYC, Intel Xeon).", "HSE06 single point in VASP, 4 runs (166 atoms): 1,430 to 2,333 s each on 16 vCPUs (AMD EPYC, Intel Xeon)."]}